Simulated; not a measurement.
{"material": "amorphous Si₀.₆Y₀.₄O₁.₅₄N₀.₁₇ on 4H-SiC", "family": "amorphous insulators on GaN and silicon carbide", "design": {"channel": "4H-SiC", "host": "Si", "guest": "Y", "share": 0.4, "nitrogen": 0.1}, "what": "one cell of amorphous Si₀.₆Y₀.₄O₁.₅₄N₀.₁₇", "formula": "Y16N6O63Si24", "method": "Quenched from the melt with the learned potential PET-MAD, which also gave the vibrations, and relaxed with its cell in r²SCAN (our DFT code). The gap with vibrations is from one snapshot, so its difference from the gap at rest is noisy. A gap is at Γ. It passes over one filled level for every 20 anions, and up to as many empty ones that are spread over fewer than ten atoms. The optical permittivity is from r²SCAN in VASP.", "check_against_measurements": {"summary": "Barriers for holes were compared with 18 photoemission values from three groups, mostly of simple oxides on GaN. A change of insulator within one group's values was 0.63 eV off, against 1.03 eV for predicting no change, but among the metal oxides alone it was hardly better than predicting no change. Barriers for electrons failed the same check (1.6 eV off, no better than no change), and oxynitrides, the interface's own dipole and the other properties are unchecked.", "properties": {"barrier for holes": {"bar": "missed, with an error in a change of 0.63 eV, where 0.5 was allowed and predicting no change gives 1.03", "least_change_taken_as_resolved": "0.65 eV"}}, "failed": {"barrier for electrons": "an error in a change of 1.63 eV, against a bar of 0.50 and 1.60 for predicting no change"}}, "known_limit": "Against 12 measured cases on GaN and SiC, ten of this method's conduction edges were within about 0.8 eV, as often high as low. MgO's was about 3 eV too low, and that of an oxide of Al and Ti 1.5 eV too high. So a change in the barrier for electrons between insulators was no better than predicting none.", "caveats": ["By our own rule, a cell is partly crystallised if its cations' strongest Bragg peak is over half a perfect crystal's. Glassy ones have 0.15 to 0.4 of it, and some lie between.", "The hybrid's gaps of these glasses can miss those of real films by about 2 eV either way. Silica's is 9.9 eV against a measured 8.9 (Afanas'ev and Stesmans, 2000), and MgO's barriers on GaN are 2.3 eV for holes and 0.1 for electrons, against a measured 1.2 and 2.8 (Supardan and colleagues, 2019)."], "quench_ps": 13.8, "partly_crystallised": false, "density_g_cm3": 3.635, "optical_permittivity_zz": 3.03, "gap_ev": {"r2scan": 4.563, "hse06": 5.569, "dielectric_dependent_pbe0": 7.049, "dielectric_dependent_pbe0_with_vibrations": 6.803}, "cations": {"Si": {"anions_around": 4.0, "median_bond_angstrom": 1.643}, "Y": {"anions_around": 7.0, "median_bond_angstrom": 2.343}}, "largest_force_left_ev_angstrom": 0.044, "structure_from_learned_potential": {"lattice_angstrom": [[11.367, 0.0, 0.0], [0.0, 11.367, 0.0], [0.0, 0.0, 11.367]], "sites_fractional": [["Si", 0.8971, 0.9296, 0.3011], ["O", 0.9761, 0.0637, 0.8884], ["N", 0.579, 0.2524, 0.9476], ["Si", 0.4301, 0.9221, 0.6252], ["O", 0.9725, 0.8964, 0.714], ["O", 0.0512, 0.5461, 0.2394], ["O", 0.1563, 0.1327, 0.4847], ["O", 0.1329, 0.8501, 0.2026], ["O", 0.043, 0.148, 0.1028], ["O", 0.3953, 0.968, 0.9246], ["Y", 0.8187, 0.8309, 0.5399], ["O", 0.6298, 0.164, 0.7239], ["O", 0.5862, 0.6053, 0.0803], ["O", 0.2703, 0.6952, 0.4441], ["O", 0.7751, 0.9843, 0.791], ["Si", 0.2673, 0.8921, 0.2004], ["Y", 0.9483, 0.2512, 0.9605], ["O", 0.3342, 0.5347, 0.8048], ["Si", 0.8112, 0.4527, 0.8033], ["Si", 0.7225, 0.5865, 0.1276], ["O", 0.1511, 0.9216, 0.5819], ["Si", 0.7275, 0.0846, 0.4448], ["Si", 0.2138, 0.0526, 0.5811], ["Y", 0.2633, 0.1028, 0.9075], ["Y", 0.4048, 0.5669, 0.1609], ["O", 0.3443, 0.856, 0.7112], ["O", 0.822, 0.6513, 0.0491], ["O", 0.734, 0.7546, 0.6958], ["Y", 0.3429, 0.678, 0.6471], ["Y", 0.3743, 0.3691, 0.6682], ["O", 0.4399, 0.4342, 0.0131], ["O", 0.1143, 0.5965, 0.8738], ["O", 0.5094, 0.0599, 0.1705], ["Si", 0.5264, 0.2125, 0.3633], ["Si", 0.9667, 0.1806, 0.2202], ["O", 0.8396, 0.4903, 0.6672], ["Y", 0.5309, 0.5771, 0.8944], ["O", 0.5169, 0.3124, 0.4706], ["N", 0.4846, 0.6822, 0.3228], ["O", 0.0598, 0.5092, 0.5013], ["Y", 0.0014, 0.5701, 0.0286], ["Si", 0.1146, 0.2501, 0.7384], ["O", 0.7052, 0.5399, 0.8375], ["O", 0.772, 0.9674, 0.3692], ["Si", 0.2521, 0.6015, 0.9073], ["Si", 0.3124, 0.3346, 0.3361], ["Y", 0.0373, 0.5431, 0.6868], ["Y", 0.7451, 0.8425, 0.0317], ["O", 0.3656, 0.269, 0.8449], ["Si", 0.4971, 0.455, 0.4416], ["N", 0.3864, 0.2075, 0.3029], ["O", 0.7192, 0.6641, 0.2514], ["Y", 0.0755, 0.3064, 0.4945], ["Si", 0.0752, 0.8192, 0.6465], ["Si", 0.0763, 0.4047, 0.2173], ["O", 0.4126, 0.4452, 0.3203], ["Si", 0.4391, 0.2991, 0.9654], ["O", 0.27, 0.3461, 0.4691], ["O", 0.2734, 0.0334, 0.164], ["O", 0.2182, 0.3771, 0.2368], ["O", 0.5272, 0.6851, 0.7241], ["O", 0.0351, 0.3896, 0.0807], ["O", 0.1183, 0.2506, 0.8796], ["O", 0.9325, 0.4582, 0.8762], ["O", 0.9676, 0.0544, 0.2902], ["N", 0.567, 0.9304, 0.694], ["O", 0.5856, 0.0971, 0.4252], ["O", 0.9121, 0.8507, 0.9312], ["O", 0.1974, 0.1268, 0.711], ["O", 0.8385, 0.2194, 0.1639], ["O", 0.3295, 0.7266, 0.899], ["Y", 0.6556, 0.5726, 0.6274], ["O", 0.25, 0.5735, 0.0472], ["O", 0.4485, 0.8242, 0.5163], ["Y", 0.7832, 0.3524, 0.3068], ["Y", 0.6577, 0.1542, 0.0993], ["O", 0.6876, 0.7036, 0.4745], ["O", 0.6126, 0.7843, 0.9005], ["O", 0.7582, 0.0233, 0.0281], ["O", 0.1562, 0.7129, 0.6932], ["O", 0.9496, 0.8319, 0.388], ["O", 0.3376, 0.8784, 0.3225], ["O", 0.6306, 0.5021, 0.3947], ["O", 0.3636, 0.2107, 0.0591], ["O", 0.5627, 0.3859, 0.7434], ["O", 0.3414, 0.8172, 0.1006], ["O", 0.8802, 0.8746, 0.1738], ["Si", 0.6298, 0.2785, 0.8126], ["Si", 0.3164, 0.8578, 0.9611], ["O", 0.7726, 0.3137, 0.8259], ["O", 0.6171, 0.2651, 0.2671], ["O", 0.9859, 0.7298, 0.5725], ["N", 0.4582, 0.5221, 0.5633], ["Si", 0.9098, 0.953, 0.8316], ["O", 0.7482, 0.0253, 0.576], ["Si", 0.3856, 0.1234, 0.1764], ["Si", 0.6128, 0.7981, 0.7601], ["Y", 0.0269, 0.9529, 0.0651], ["Si", 0.6244, 0.6519, 0.3576], ["N", 0.0003, 0.3049, 0.3018], ["O", 0.7622, 0.4547, 0.1501], ["O", 0.7981, 0.2029, 0.4291], ["O", 0.183, 0.9149, 0.9531], ["Si", 0.3877, 0.7676, 0.397], ["O", 0.1761, 0.3706, 0.6855], ["O", 0.9942, 0.249, 0.6671], ["Y", 0.0798, 0.6687, 0.3952], ["Si", 0.6754, 0.0329, 0.7023], ["O", 0.3601, 0.0388, 0.5765]]}, "structure_after_r2scan": {"lattice_angstrom": [[11.228, 0.169, -0.1], [0.169, 10.928, -0.068], [-0.1, -0.068, 11.874]], "sites_fractional": [["Si", 0.9041, 0.9295, 0.3007], ["O", 0.9812, 0.0632, 0.9031], ["N", 0.5778, 0.2518, 0.9487], ["Si", 0.4356, 0.9272, 0.6248], ["O", 0.0152, 0.8952, 0.7477], ["O", 0.0588, 0.5579, 0.2456], ["O", 0.1478, 0.1344, 0.4935], ["O", 0.134, 0.8429, 0.1986], ["O", 0.0361, 0.1544, 0.1062], ["O", 0.399, 0.9648, 0.9413], ["Y", 0.81, 0.831, 0.5257], ["O", 0.6387, 0.1721, 0.7298], ["O", 0.5845, 0.617, 0.0785], ["O", 0.2766, 0.6927, 0.4422], ["O", 0.7948, 0.9809, 0.7772], ["Si", 0.2675, 0.8879, 0.2042], ["Y", 0.9531, 0.2625, 0.9619], ["O", 0.3362, 0.533, 0.804], ["Si", 0.8136, 0.4605, 0.8159], ["Si", 0.7181, 0.5649, 0.119], ["O", 0.1545, 0.9168, 0.5795], ["Si", 0.7334, 0.0998, 0.4466], ["Si", 0.2125, 0.0528, 0.5839], ["Y", 0.2575, 0.0966, 0.9013], ["Y", 0.3958, 0.5745, 0.1528], ["O", 0.3517, 0.8631, 0.7105], ["O", 0.823, 0.6449, 0.0683], ["O", 0.7371, 0.7482, 0.6817], ["Y", 0.3464, 0.6789, 0.6377], ["Y", 0.3813, 0.3657, 0.6846], ["O", 0.4335, 0.4399, 0.0113], ["O", 0.1152, 0.616, 0.8617], ["O", 0.5139, 0.0568, 0.1654], ["Si", 0.518, 0.2086, 0.3574], ["Si", 0.9679, 0.1803, 0.2248], ["O", 0.8308, 0.4878, 0.6828], ["Y", 0.5311, 0.5833, 0.8928], ["O", 0.4921, 0.2993, 0.4684], ["N", 0.4904, 0.6831, 0.3214], ["O", 0.031, 0.5107, 0.5083], ["Y", 0.0135, 0.5918, 0.0199], ["Si", 0.113, 0.2562, 0.7328], ["O", 0.7134, 0.5521, 0.8615], ["O", 0.7872, 0.9802, 0.375], ["Si", 0.2525, 0.6029, 0.9014], ["Si", 0.2992, 0.3379, 0.3204], ["Y", 0.0333, 0.534, 0.6898], ["Y", 0.7408, 0.8419, 0.0283], ["O", 0.3635, 0.2646, 0.8486], ["Si", 0.479, 0.4474, 0.446], ["N", 0.3796, 0.2044, 0.2923], ["O", 0.7202, 0.5933, 0.2597], ["Y", 0.0538, 0.3073, 0.4849], ["Si", 0.0801, 0.8185, 0.6493], ["Si", 0.075, 0.4138, 0.2112], ["O", 0.4022, 0.4504, 0.3224], ["Si", 0.4356, 0.2981, 0.966], ["O", 0.2332, 0.3571, 0.4353], ["O", 0.2728, 0.0296, 0.1601], ["O", 0.2199, 0.3786, 0.21], ["O", 0.5313, 0.6822, 0.7214], ["O", 0.0253, 0.4061, 0.0812], ["O", 0.1154, 0.2573, 0.869], ["O", 0.9427, 0.4674, 0.8764], ["O", 0.9884, 0.0491, 0.2915], ["N", 0.5761, 0.9355, 0.6877], ["O", 0.5909, 0.0949, 0.418], ["O", 0.9149, 0.8416, 0.9376], ["O", 0.1926, 0.1229, 0.711], ["O", 0.8281, 0.1992, 0.1923], ["O", 0.3463, 0.7211, 0.9111], ["Y", 0.6551, 0.5641, 0.6204], ["O", 0.2342, 0.577, 0.0359], ["O", 0.4499, 0.8255, 0.5169], ["Y", 0.7737, 0.3646, 0.2957], ["Y", 0.6593, 0.1607, 0.1008], ["O", 0.6958, 0.6901, 0.464], ["O", 0.6235, 0.7919, 0.8866], ["O", 0.7568, 0.0283, 0.0146], ["O", 0.1602, 0.6957, 0.6714], ["O", 0.9473, 0.8184, 0.3801], ["O", 0.3359, 0.881, 0.3243], ["O", 0.6191, 0.4854, 0.4144], ["O", 0.3612, 0.2088, 0.0544], ["O", 0.5675, 0.3979, 0.7605], ["O", 0.3475, 0.8038, 0.1118], ["O", 0.8718, 0.8848, 0.176], ["Si", 0.6358, 0.2821, 0.8254], ["Si", 0.323, 0.8525, 0.9782], ["O", 0.7791, 0.3162, 0.8437], ["O", 0.6072, 0.271, 0.2712], ["O", 0.9754, 0.749, 0.58], ["N", 0.4499, 0.5136, 0.5678], ["Si", 0.9227, 0.9474, 0.8411], ["O", 0.7525, 0.0383, 0.5735], ["Si", 0.3855, 0.1214, 0.1683], ["Si", 0.6209, 0.7969, 0.7521], ["Y", 0.0248, 0.9535, 0.0716], ["Si", 0.6251, 0.6294, 0.3586], ["N", 1.0, 0.3143, 0.2927], ["O", 0.7438, 0.4198, 0.1158], ["O", 0.7985, 0.2255, 0.4354], ["O", 0.1859, 0.9062, 0.9657], ["Si", 0.3913, 0.7678, 0.3982], ["O", 0.1838, 0.373, 0.6823], ["O", 0.9898, 0.27, 0.666], ["Y", 0.0805, 0.662, 0.406], ["Si", 0.6879, 0.0376, 0.6984], ["O", 0.3609, 0.0478, 0.5772]]}, "run_times": ["r²SCAN and HSE06 on the channel's crystal in our DFT code (8 atoms): 8 s on 16 vCPUs (Intel Xeon).", "melt, quench and vibrations of the glass with PET-MAD, 6 runs (109 atoms): 1,923 to 4,652 s each on 4 vCPUs (AMD EPYC).", "r²SCAN relaxation of the glass in our DFT code, 6 runs (109 atoms): 134 to 422 s each on 16 vCPUs (AMD EPYC, Intel Xeon).", "levels of the glass in our DFT code, once with HSE06 and twice with dielectric-dependent PBE0, 6 runs (109 atoms): 212 to 875 s each on 16 vCPUs (AMD EPYC, Intel Xeon).", "melt and quench of the insulator on the channel with PET-MAD, 10 runs (288 atoms): 916 to 1,949 s each on 16 vCPUs (AMD EPYC, Intel Xeon).", "r²SCAN relaxation of the stack in our DFT code, 10 runs (384 atoms): 210 to 417 s each on 16 vCPUs (AMD EPYC, Intel Xeon)."]}